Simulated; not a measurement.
{"formula": "Y3TaO7", "space_group": "C222_1", "property": "point defect", "of": {"defect": "interstitial Ta"}, "method": {"name": "DD-RSH-CAM supercell at one k-point, with the atoms held where r²SCAN left them after a search in PBEsol, and corrected for its size", "program": "VASP 6.6.1, with our DFT code for the band gap and the permittivities, and pydefect 0.10.1 for the correction", "known_error": "This sort of defect wasn't checked systematically, but donors' levels deeper than 0.1 eV were 0.4 eV from measured ones on average, and anion vacancies' 0.2 eV."}, "notes": ["Charges from +5 to −1 were calculated, in a supercell of 66 atoms whose images lie 9.8 Å apart. There, at one mean-value k-point, away from Γ, VASP relaxed 19 defect structures with PBEsol, and then, with r²SCAN, the best at each charge that the defect held. A relaxation stops, often at its first step in the second functional, once it is predicted to gain under 4 meV more in the first or 8 meV in the second, and that gain is counted. One that runs out of steps may have up to 50 meV left. The size correction (after Kumagai and Oba) uses a static permittivity of 22 to 24 by axis.", "Each charge's spin was chosen in PBEsol, at a k-point that splits degenerate levels, so a higher one may be the true one. Only its likeliest places were calculated, so a lower one may have been missed. Only the nearest neighbours are listed, so longer bonds may be left out.", "The remaining notes are on the crystal's structure and ground state.", "In a wide-gap oxide of Ti, V, Nb, Ta, Mo or W, the gap in r²SCAN is typically 0 to 15% below the measured edge of absorption, by our tests."], "caution": "Some of these results are doubtful; see the notes after them.", "structure": {"cell": {"a": 7.505, "b": 10.491, "c": 7.432}, "sites": [["Y", "4a", -0.0324, 0, 0], ["Y", "8c", 0.2328, 0.2675, 0.2579], ["Ta", "4a", 0.4982, 0, 0], ["O", "4b", 0, 0.1396, 0.25], ["O", "4b", 0, 0.433, 0.25], ["O", "4b", 0, 0.8712, 0.25], ["O", "8c", 0.1804, 0.3717, 0.5425], ["O", "8c", 0.2046, 0.3772, 0.9755]], "relaxed_in": "r²SCAN", "starting_structure": "a measured one from the Crystallography Open Database"}, "values": {"host_band_gap_eV": 6.51, "stable_charges": null, "transition_levels": [{"charges": "+5/+4", "above_valence_band_eV": 4.22, "below_conduction_band_eV": 2.29}, {"charges": "+4/+1", "above_valence_band_eV": null, "below_conduction_band_eV": null}, {"charges": "+1/-1", "above_valence_band_eV": 4.76, "below_conduction_band_eV": 1.74}]}, "ground_state": {"method": "r²SCAN", "program": "our DFT code", "energy_above_hull_meV_per_atom": 0, "magnetic_order": "none"}, "notes_on_the_results": {"notes": ["VASP then ran DD-RSH-CAM on seven of the defect's structures and on the perfect cell, with the atoms held. Those are the states that were stable in r²SCAN or might become so, and the hybrid hasn't tested any other charge. The valence-band top is the perfect cell's highest level, moved by r²SCAN's step from its k-point to the true top, and the gap of 6.5 eV is DD-RSH-CAM's by our DFT code. These values leave out spin–orbit coupling, which narrows the ground state's gap by 0.07 eV. DD-RSH-CAM's share of exact exchange falls from 100% at short range to 24% at long range, which is the inverse of the crystal's electronic permittivity, and is half way between at 0.3 Å. Where a band edge is made of d levels whose shell isn't full, DD-RSH-CAM's gap can be far too wide: by 1 to 3 eV in the monoxides from MnO to NiO (Liu et al., 2020, J. Phys.: Condens. Matter 32, 015502). In our tests it is 0.7 eV too wide in TiO₂, whose shell is empty, and in LiCoO₂, whose cobalt has no moment, it is 6.5 eV where HSE06 gives 4.2.", "The study in r²SCAN has these doubts. The closed shell at a charge of +3 came out unstable beside a stable open one, from whose structure it wasn't started. So a lower form or spin of it may have been missed, and its energy and levels aren't settled. The hybrid ran only on its structures, so a level beside a charge of +3 isn't settled here either.", "As the Fermi level rises through the gap, the defect's charge seems to go from +5 to +4, then +1, then −1. (+5/+4) lies 4.22 eV above the valence-band top and 2.29 eV below the conduction-band bottom. (+4/+1) isn't settled, and came out 4.37 eV above the valence-band top and 2.13 eV below the conduction-band bottom. It takes more than one electron at once (negative U), and there the charge +3 lies 0.16 eV higher and +2 lies 0.21 eV higher. (+1/−1) lies 4.76 eV above the valence-band top and 1.74 eV below the conduction-band bottom. It takes more than one electron at once, but there the charge 0 lies 0.01 eV higher, so near that a negative U isn't shown.", "Counting from the valence-band top, the study from r²SCAN's energies, in HSE06's gap of 5.1 eV, has (+5/+4) at 3.45 eV; (+4/+1) at 3.50 eV; (+1/0) at 3.91 eV; (0/−1) at 3.95 eV. That puts (+5/+4) 1.70 eV, (+4/+1) 1.64 eV, (+1/0) 1.24 eV and (0/−1) 1.20 eV below HSE06's conduction-band bottom. Not all of that study's levels are settled.", "At a charge of +4, with one unpaired electron and 70% of the atoms' spin on one Ta, it has 7 O at 2.00 to 2.24 Å, and one O atom has moved 0.9 Å towards it. At a charge of +1, it has 7 O at 2.06 to 2.32 Å. At a charge of +5, it has 7 O at 1.93 to 2.25 Å, and 2 O atoms have moved 0.8 to 0.9 Å towards it. At a charge of −1, it has 7 O at 2.11 to 2.36 Å and 1 Ta at 2.57 Å.", "At a charge of −1, DD-RSH-CAM leaves a force of 1.1 eV/Å, net of any in the perfect cell, on an atom, so that state might gain up to some tenths of an eV by relaxing.", "Where Ta has a partly filled d or f shell, its levels are less sure, since its structures and spins are r²SCAN's, and a hybrid too can misplace such a shell. At a charge of +5 the correction for the cell's size is 2.8 eV. It takes the charge as a point, and hasn't been tested here at so high a charge, so what rests on that state is less sure than usual.", "Another form of this crystal is 1 meV per atom lower, so this one may be unstable to a distortion that this supercell can't hold."]}, "run_times": {"this_property": ["Our DFT code, r²SCAN DFPT permittivity and Born charges with their ground state (22 atoms, 36 k-points, further k-points of its own for the field's response): 12 s on 16 vCPUs (AMD EPYC).", "Our DFT code, RPA@r²SCAN dielectric matrix at one q-point with its ground state (22 atoms, 2 k-points, 1,220 empty bands, 150 eV screening cutoff): 26 s on 16 vCPUs (AMD EPYC).", "Our DFT code, DD-RSH-CAM single point (22 atoms, 3×3×3 k-mesh): 50 s on 16 vCPUs (AMD EPYC).", "Our DFT code, DD-RSH-CAM's screened stand-in single point with band energies (22 atoms, 3×3×3 k-mesh, bands at 4 k-points): 1.7 min on 16 vCPUs (AMD EPYC).", "Our DFT code, r²SCAN single point (22 atoms, 36 k-points): 15 s on 4 vCPUs (AMD EPYC).", "Our DFT code, HSE06 single point with band energies (22 atoms, 3×3×3 k-mesh, bands at 4 k-points): 82 s on 16 vCPUs (AMD EPYC).", "Our DFT code, r²SCAN single point with band energies (22 atoms, 64 k-points, bands at 4 k-points): 20 s on 4 vCPUs (AMD EPYC).", "Our DFT code, r²SCAN DFPT Γ-point phonons, permittivity and Born charges with their ground state (22 atoms, 36 k-points, further k-points of its own for the field's response): 81 s on 16 vCPUs (AMD EPYC).", "pydefect, finite-size charge corrections, 29 runs: 2 to 3 s each on 4 vCPUs, summing to 71 s.", "Its runs, timed or not, include those on the perfect crystal, and the semilocal search for the defect's structures."]}}